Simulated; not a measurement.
{"material": "amorphous Zr₆₁W₃₉", "nominal_atomic_percent": {"W": 39.0, "Zr": 61.0}, "how_its_cells_were_made": "The learned potential PET-MAD-S 1.6 cooled 6 melts of about 100 atoms (starting temperature 2400 to 2800 K) at 19 to 59 K/ps, with its pressure corrected to DFT's, to 45% of their starting temperature, and then to 300 K in a few ps. VASP, in r²SCAN at one k-point, without spin, then relaxed each glass's atoms and volume at 0 K. So fast a quench leaves more disorder than a real glass has, and the composition may really crystallise or unmix.", "cell": "Number 6 of 6. One cell's values scatter about the glass's.", "atoms_in_the_cell": {"W": 39, "Zr": 61}, "structure": {"method": "A learned potential's quench, relaxed in r²SCAN by VASP.", "cubic_cell_side_angstrom": 12.677, "positions_angstrom": {"W": [[8.63, 11.9, 0.26], [5.35, 7.8, 1.4], [11.32, 8.02, 11.43], [0.66, 0.33, 1.22], [7.0, 3.45, 4.43], [10.92, 2.15, 10.25], [5.83, 7.02, 9.09], [11.57, 9.91, 4.29], [11.51, 4.64, 4.39], [10.98, 0.92, 0.03], [3.1, 9.06, 2.07], [7.85, 8.77, 8.76], [7.46, 0.81, 5.49], [9.74, 11.83, 5.18], [3.11, 0.74, 12.4], [5.37, 1.71, 3.37], [10.03, 6.7, 0.64], [10.16, 12.27, 10.41], [1.33, 9.78, 10.83], [11.18, 6.04, 6.57], [8.28, 5.89, 8.03], [8.78, 5.27, 5.52], [7.54, 6.27, 0.86], [1.36, 4.41, 3.6], [6.39, 7.99, 6.37], [8.51, 1.42, 11.52], [0.51, 2.72, 9.04], [8.61, 3.66, 9.93], [0.46, 5.12, 8.27], [7.73, 3.34, 6.96], [5.32, 9.61, 8.76], [2.25, 10.88, 0.19], [9.34, 9.65, 10.86], [11.16, 8.89, 1.78], [6.05, 1.56, 10.35], [12.27, 10.96, 6.54], [7.21, 3.66, 12.19], [4.42, 9.85, 6.37], [0.68, 10.49, 2.33]], "Zr": [[2.07, 0.48, 7.03], [11.9, 2.41, 2.55], [3.35, 5.39, 9.34], [5.56, 5.41, 6.53], [11.89, 10.22, 9.33], [9.43, 11.01, 8.0], [2.99, 5.98, 1.5], [9.16, 4.54, 2.73], [11.41, 5.14, 10.5], [6.94, 6.65, 3.73], [4.17, 3.35, 11.86], [5.1, 2.34, 6.58], [3.57, 8.34, 11.3], [7.19, 12.1, 2.98], [5.35, 12.47, 8.09], [1.52, 5.91, 5.86], [8.4, 1.14, 8.41], [7.21, 11.6, 10.37], [8.46, 1.81, 1.96], [5.95, 4.1, 9.28], [0.9, 8.1, 0.37], [2.27, 10.56, 8.29], [11.52, 0.58, 7.68], [8.36, 6.44, 10.86], [10.41, 7.1, 3.72], [0.87, 7.52, 9.42], [0.77, 7.6, 3.4], [8.67, 9.69, 3.72], [1.66, 5.43, 11.44], [7.15, 10.73, 6.34], [10.05, 3.77, 0.0], [11.73, 10.78, 12.48], [5.88, 4.14, 1.85], [2.65, 2.71, 1.71], [2.75, 3.6, 7.06], [12.38, 5.35, 1.4], [5.4, 10.67, 0.67], [5.44, 9.67, 3.65], [9.39, 8.45, 6.23], [0.7, 0.07, 10.62], [2.11, 10.15, 4.85], [2.57, 1.83, 4.47], [10.45, 7.54, 8.84], [10.45, 3.68, 7.74], [5.27, 5.94, 11.84], [8.35, 9.1, 0.91], [5.91, 1.0, 0.46], [10.55, 12.02, 2.42], [3.9, 7.37, 4.31], [0.11, 2.89, 6.0], [3.32, 12.17, 2.49], [4.74, 12.37, 5.21], [4.07, 11.53, 10.67], [3.22, 1.81, 9.64], [3.41, 7.64, 7.49], [6.44, 8.79, 11.36], [0.58, 2.73, 12.12], [0.14, 12.64, 4.39], [4.12, 4.28, 4.17], [0.03, 8.38, 6.53], [9.82, 2.19, 5.0]]}}, "density": {"method": "The volume that VASP's r²SCAN gave after the learned potential's quench.", "known_error": "Against 31 measured amorphous metals it was 3% high on average, and its root-mean-square error in a change was 9%.", "g_per_cm3": 10.4}, "resistivity": {"method": "Calculated by the Kubo–Greenwood formula, in r²SCAN without spin, by our plane-wave PAW DFT code, at 500 eV on a shifted 3×3×3 mesh. The formula's delta function is broadened to a half-width of 0.1 eV at 1/e of its height. The conductivity is averaged over the axes. The structure is VASP's relaxed one, with no thermal motion, so the temperature enters only by the Fermi function. Spin–orbit coupling, localisation beyond the cell, and a real sample's impurities, voids and surfaces are left out.", "known_error": "It narrowly missed our bar on 93 measured amorphous metals with under 40% of Mn, Fe and Co. It was about 10% low on average, and the root-mean-square error of the logarithm was 26% (32% among films), against 53% for one constant. By a split made afterwards, the 71 that are based on transition metals give 21% against 28%, with 83% of clearly different pairs in the right order, where our bar is 85%. All ten that measure over 300 µΩ cm came out at 0.4 to 0.7 of that. Only one of the 93 held nitrogen, and none was a boride or phosphide of an early transition metal.", "cautions": ["Some of these results are doubtful; see the notes after them."], "at_300_k_microohm_cm": 146.0, "at_other_broadenings_microohm_cm": {"0.05 eV": 151.0, "0.2 eV": 139.0, "0.4 eV": 136.0}, "notes_on_the_results": {"cautions": ["In this cell, the program found no broadening at which the conductivity is level at 300 K.", "Among the checked alloys that were calculated at 100 to 200 µΩ cm, one constant did as well as this method (22%), so a small difference from another such alloy may not be real."]}}, "density_of_states": {"method": "Our sums over the same levels, in r²SCAN without spin, by our plane-wave PAW DFT code, each broadened by exp(−x²/s²) with s = 0.15 eV, and counting both spins.", "known_error": "It wasn't checked against measurements. A measured Sommerfeld coefficient is larger than the bare one, by the electrons' coupling to vibrations and spins.", "at_the_fermi_level_per_ev_and_atom": 0.97}, "run_times": ["r²SCAN ground state and Kubo–Greenwood sums in our DFT code (100 atoms): 387 s on 16 vCPUs (AMD EPYC)."]}